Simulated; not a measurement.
{"material": "amorphous Al₄₇Sr₁₉Hf₁₈La₁₆ oxide", "family": "amorphous high-κ oxides", "design": {"base": "Al", "second": "Sr", "second_percent": 19, "third": "La", "third_percent": 16, "fourth": "Hf", "fourth_percent": 18, "nitrogen": 0}, "nominal_atomic_percent": {"Al": 18.84, "Hf": 7.21, "La": 6.41, "O": 59.92, "Sr": 7.62}, "method": "One cell of this glass, which learned potentials quenched from the melt and DFT then relaxed. One cell's values scatter about the glass's. Springs kept the hot anions from pairing. So fast a quench leaves more disorder than a real glass has, and the composition may really crystallise or unmix. VASP then calculated the cells in r²SCAN+rVV10 at one k-point, without spin. A cell counts as relaxed if no force is over 0.15 eV/Å. A learned potential proposes how the ions follow a strain or a field, and directions in which it slides are pinned. That can leave one cell's modulus a fifth too high. The moduli are Voigt's averages, an upper bound. Neighbours are counted within 1.32 times the cation's usual distance to its three nearest anions, and their means are over the cations. The mean bond length averages each kind of bond's median. The formation energy is from the elements' crystals and molecules, whose runs had their own cutoff and k-meshes, with no correction. The electrons' responses are plain r²SCAN's. The spectrum is of independent electrons on a finer mesh, with the empty bands raised by HSE06's shift. Tauc's line is fitted where α is 30,000 to 200,000 per cm, and no gap is given where it ends well below the cells' lowest transitions. The index is at 633 nm, from ε∞ in a finite field, with that spectrum's dispersion.", "check_against_measurements": {"summary": "Against measurements on dense films and bulk glasses of oxides and oxynitrides, this method's mean error, and its root-mean-square error in a change, were: density 1% low and 5% (45 cases); Young's modulus 18% low and 21% (29 cases); index 1% high and 3% (34 cases); dielectric constant κ 3% low and 37% (76 cases); Tauc gap 13% low and 23% (31 cases, and 1 with no value). Over amorphous materials of all sorts, they were 1% high and 2% for 50 bond lengths, and 1% high and 13% for 53 coordination numbers. No formation energy or thermal conductivity was compared.", "properties": {"density": {"bar": "met", "least_change_taken_as_resolved": "12%"}, "Young's modulus": {"bar": "missed, with an error in a change of 21% (23% among films), against a bar of 11% and 64% for predicting no change", "least_change_taken_as_resolved": "26%"}, "refractive index": {"bar": "missed, with an error in a change of 4.1% among films, against a bar of 3.5% and 19% for predicting no change", "least_change_taken_as_resolved": "7%"}, "dielectric constant κ": {"bar": "missed, with an error in a change of 37% (45% among films), against a bar of 15% and 90% for predicting no change", "least_change_taken_as_resolved": "57%"}, "Tauc gap": {"bar": "missed, with an error in a change of 23%, against a bar of 9% and 39% for predicting no change", "least_change_taken_as_resolved": "26%"}, "mean bond length": {"bar": "missed, with an error in a change of 2.7% among films, against a bar of 2% and 22% for predicting no change", "least_change_taken_as_resolved": "4%"}, "mean coordination number": {"bar": "missed, with an error in a change of 13% (15% among films), against a bar of 10% and 69% for predicting no change", "least_change_taken_as_resolved": "17%"}}}, "atoms_in_the_cell": {"Al": 18, "Hf": 7, "La": 6, "O": 58, "Sr": 8}, "density_g_per_cm3": 5.33, "youngs_modulus_gpa": 98.775, "mean_coordination": 5.846, "mean_bond_length_angstrom": 2.226, "formation_energy_ev_per_atom": -3.449, "static_dielectric_constant": 16.141, "refractive_index": 1.841, "tauc_gap_ev": 5.912, "bulk_modulus_gpa": 100.04, "shear_modulus_gpa": 36.982, "electronic_dielectric_constant": 3.313, "hse06_gap_between_levels_at_gamma_ev": 5.405, "failures": [], "structure_from_the_learned_potential": {"cubic_cell_side_angstrom": 10.947, "positions_angstrom": {"Al": [[0.972, 8.735, 1.482], [4.74, 4.292, 2.876], [7.264, 2.916, 3.988], [8.607, 8.426, 5.234], [0.746, 1.013, 9.588], [9.452, 10.837, 7.626], [0.74, 7.235, 9.699], [10.268, 3.587, 3.112], [0.112, 10.036, 5.429], [10.66, 5.655, 5.349], [4.293, 1.025, 9.66], [10.377, 7.943, 7.358], [9.52, 8.253, 2.68], [3.102, 4.068, 9.134], [0.649, 4.751, 0.562], [4.614, 1.375, 4.254], [8.783, 6.219, 9.11], [2.604, 9.997, 3.561]], "Hf": [[5.945, 5.94, 8.611], [5.728, 3.465, 10.541], [0.344, 4.442, 8.446], [6.629, 8.013, 0.118], [2.109, 6.666, 3.247], [9.439, 9.545, 10.704], [3.551, 6.069, 0.523]], "La": [[2.859, 10.722, 6.934], [2.834, 6.947, 6.831], [8.755, 2.204, 10.036], [7.165, 5.811, 5.469], [6.317, 9.222, 7.705], [2.44, 2.17, 1.468]], "O": [[2.657, 7.719, 1.486], [10.941, 4.316, 6.457], [2.375, 4.492, 7.646], [6.113, 1.575, 10.098], [0.247, 7.457, 2.62], [1.756, 3.971, 10.285], [4.014, 8.823, 6.897], [0.776, 8.919, 6.653], [2.358, 0.421, 9.19], [10.28, 9.523, 1.663], [1.887, 10.188, 1.979], [5.355, 6.655, 1.127], [8.286, 7.425, 3.671], [4.37, 4.023, 1.143], [8.906, 2.489, 3.485], [10.268, 4.018, 1.403], [10.51, 0.469, 6.353], [9.791, 7.763, 9.092], [7.295, 3.471, 5.671], [8.18, 1.068, 7.838], [5.63, 9.319, 1.204], [0.669, 6.642, 7.946], [8.488, 7.995, 1.092], [10.324, 10.782, 9.187], [5.397, 7.773, 9.392], [0.8, 2.706, 3.405], [5.126, 5.912, 6.805], [9.32, 4.577, 8.708], [1.94, 5.212, 1.663], [7.617, 9.317, 9.818], [4.066, 2.667, 9.138], [2.858, 8.32, 4.117], [7.645, 6.565, 7.719], [8.713, 0.356, 0.506], [6.298, 1.493, 3.807], [6.561, 4.017, 8.816], [3.894, 2.828, 3.475], [6.85, 8.379, 5.533], [3.93, 5.74, 3.474], [4.848, 0.008, 8.342], [10.872, 5.81, 10.357], [4.17, 10.753, 3.622], [4.379, 5.118, 9.779], [0.098, 2.427, 8.675], [9.742, 4.964, 4.05], [7.373, 3.362, 0.64], [9.801, 9.415, 4.291], [0.566, 1.417, 0.33], [2.522, 6.936, 9.896], [3.971, 0.827, 0.435], [1.506, 10.748, 4.672], [9.675, 7.005, 5.954], [1.414, 5.946, 4.99], [9.031, 9.242, 6.932], [4.023, 1.59, 5.889], [6.458, 4.382, 3.31], [0.659, 8.723, 10.673], [7.469, 6.172, 10.292]], "Sr": [[9.433, 2.564, 6.229], [10.389, 0.696, 2.485], [8.151, 5.434, 1.675], [5.292, 8.308, 3.406], [5.979, 2.159, 7.355], [2.239, 3.395, 5.329], [6.361, 0.585, 1.407], [3.366, 9.412, 10.805]]}}, "structure_relaxed_by_dft": {"cubic_cell_side_angstrom": 10.936, "positions_angstrom": {"Al": [[0.986, 8.732, 1.47], [4.731, 4.287, 2.877], [7.258, 2.924, 3.994], [8.6, 8.417, 5.223], [0.738, 1.021, 9.583], [9.447, 10.824, 7.618], [0.74, 7.225, 9.686], [10.254, 3.588, 3.106], [0.123, 10.032, 5.422], [10.645, 5.648, 5.34], [4.29, 1.026, 9.653], [10.369, 7.936, 7.345], [9.523, 8.238, 2.672], [3.097, 4.064, 9.125], [0.643, 4.739, 0.562], [4.615, 1.374, 4.259], [8.77, 6.226, 9.092], [2.612, 9.989, 3.559]], "Hf": [[5.936, 5.931, 8.622], [5.705, 3.453, 10.54], [0.344, 4.442, 8.438], [6.633, 8.012, 0.114], [2.104, 6.659, 3.239], [9.444, 9.52, 10.686], [3.546, 6.06, 0.528]], "La": [[2.864, 10.711, 6.937], [2.831, 6.931, 6.816], [8.703, 2.177, 10.02], [7.138, 5.811, 5.471], [6.323, 9.21, 7.699], [2.427, 2.138, 1.486]], "O": [[2.649, 7.716, 1.468], [10.93, 4.31, 6.444], [2.372, 4.478, 7.633], [6.117, 1.563, 10.077], [0.255, 7.445, 2.604], [1.752, 3.968, 10.272], [4.007, 8.807, 6.902], [0.783, 8.912, 6.651], [2.358, 0.434, 9.189], [10.276, 9.511, 1.652], [1.889, 10.185, 1.981], [5.361, 6.644, 1.119], [8.276, 7.422, 3.661], [4.355, 4.022, 1.148], [8.896, 2.492, 3.495], [10.245, 4.009, 1.394], [10.509, 0.471, 6.352], [9.788, 7.762, 9.083], [7.29, 3.486, 5.676], [8.156, 1.048, 7.82], [5.626, 9.314, 1.199], [0.661, 6.631, 7.929], [8.49, 7.978, 1.088], [10.311, 10.773, 9.181], [5.378, 7.772, 9.395], [0.797, 2.703, 3.398], [5.112, 5.893, 6.813], [9.307, 4.595, 8.673], [1.93, 5.207, 1.661], [7.622, 9.295, 9.794], [4.071, 2.669, 9.139], [2.858, 8.311, 4.106], [7.619, 6.589, 7.715], [8.694, 0.34, 0.509], [6.304, 1.489, 3.837], [6.566, 4.009, 8.824], [3.896, 2.825, 3.481], [6.84, 8.39, 5.519], [3.931, 5.748, 3.451], [4.847, 10.934, 8.346], [10.859, 5.799, 10.342], [4.176, 10.749, 3.612], [4.375, 5.11, 9.775], [0.072, 2.427, 8.671], [9.726, 4.965, 4.039], [7.346, 3.343, 0.66], [9.8, 9.409, 4.283], [0.561, 1.42, 0.339], [2.522, 6.919, 9.865], [3.98, 0.835, 0.442], [1.525, 10.745, 4.679], [9.662, 6.998, 5.946], [1.41, 5.938, 4.979], [9.027, 9.233, 6.925], [4.02, 1.582, 5.896], [6.448, 4.379, 3.312], [0.666, 8.716, 10.65], [7.458, 6.168, 10.276]], "Sr": [[9.421, 2.564, 6.23], [10.35, 0.701, 2.477], [8.138, 5.426, 1.67], [5.292, 8.294, 3.392], [5.973, 2.167, 7.349], [2.221, 3.372, 5.324], [6.354, 0.591, 1.426], [3.389, 9.385, 10.749]]}}, "run_times": ["melt and quench on the learned potential PET-MAD-S 1.6 (with VASP's single points, to correct its pressure), 6 runs (95 to 102 atoms): 6,127 to 7,832 s each on 4 vCPUs (AMD EPYC).", "r²SCAN+rVV10 relaxation in VASP, 6 runs (95 to 102 atoms): 427 to 1,310 s each on 16 vCPUs (AMD EPYC, Intel Xeon).", "r²SCAN response to a field in VASP, 4 runs (95 to 102 atoms): 1,554 to 4,990 s each on 16 vCPUs (AMD EPYC).", "r²SCAN+rVV10 force constants in VASP, 4 runs (95 to 102 atoms): 662 to 1,087 s each on 16 vCPUs (AMD EPYC).", "r²SCAN+rVV10 elastic constants in VASP, 6 runs (95 to 102 atoms): 1,091 to 2,996 s each on 16 vCPUs (AMD EPYC).", "HSE06 levels in VASP, 4 runs (95 to 102 atoms): 159 to 427 s each on 16 vCPUs (AMD EPYC, Intel Xeon).", "r²SCAN optical spectrum in VASP, 4 runs (95 to 102 atoms): 936 to 1,352 s each on 16 vCPUs (AMD EPYC)."]}